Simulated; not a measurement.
{"formula": "SrBPO5", "space_group": "P3_121", "property": "lattice thermal conductivity", "of": {"temperature_K": 600}, "method": {"name": "the phonons' Boltzmann equation with three-phonon, four-phonon and isotope scattering, and wave-like tunnelling between branches, on forces from r²SCAN", "program": "The DFT code, phono3py 4.13 and FourPhonon 1.3, with our own scripts for the force constants", "known_error": "In our tests near 300 K, some in PBEsol, crystals that were too anharmonic for this method or had imaginary modes came out at 0.3 to 4 times the measured value."}, "notes": ["An element's sites are numbered in the order in which the structure lists them.", "Wavevectors q are in the reciprocal axes of the conventional cell.", "The remaining notes are on the crystal's structure and ground state.", "The gap in r²SCAN is typically 20 to 30% too narrow, by our tests."], "caution": "Some of these results are doubtful; see the notes after them.", "structure": {"cell": {"a": 6.864, "c": 6.823}, "sites": [["Sr", "3a", 0.3936, 0, "1/3"], ["B", "3a", 0.9013, 0, "1/3"], ["P", "3b", 0.4047, 0, "5/6"], ["O", "3b", 0.9557, 0, "5/6"], ["O", "6c", 0.1381, 0.5869, 0.3119], ["O", "6c", 0.1498, 0.3373, 0.0387]], "relaxed_in": "r²SCAN", "starting_structure": "a measured one from the Crystallography Open Database"}, "values": {"conductivity_W_per_m_K": null}, "ground_state": {"method": "r²SCAN", "program": "dft", "energy_above_hull_meV_per_atom": 0, "magnetic_order": "none"}, "notes_on_the_results": {"notes": ["The conductivity isn't settled, since the calculation gives its phonons a mean width of 9.3% of their frequencies, which is too wide for the method, whose limit is 8%. That width may be the method's error, since the crystal has stiff bonds, with phonons up to 1267 cm⁻¹, and where such bonds swing, as in a molecular ion, this method can overstate four-phonon scattering. Without four-phonon scattering, whose calculated rates are unsure once they are so high, the mean width would be 4.4%. The fitted force constants give no imaginary phonon.", "The solution itself came to 1.38 W/(m K), as a mean over directions. That and the figures below may be far off, and count as no values. In our tests, crystals that were too anharmonic mostly came out at 0.4 to 0.9 times their measured conductivities, but CuI at 4 times. The force constants were fitted to the forces in 58 randomly displaced supercells, with Born charges found by perturbation theory with r²SCAN.", "By direction, the solution came to 0.85 W/(m K) in the plane of a and b, and 2.43 along c.", "The heat capacity is 3.00 MJ/(m³ K). In displacements as large as classical thermal motion's, the cubic forces are 18% of the harmonic ones. The strongest bonds set that figure, which says little of a loosely held atom. Over all the modes, most of which carry little heat, the phonons' widths are on average 9.3% of their frequencies, and would be 4.4% without four-phonon scattering. Four-phonon collisions make 30% of the scattering of those that carry the heat.", "Half of the heat is carried by phonons below 412 cm⁻¹, and nine tenths below 784, in a spectrum that reaches 1267. Half is carried by free paths of over 0.97 nm, in modes that hold 4.2% of the heat capacity. Half is carried by phonons that are faster than 3.0 km/s, and half by those that live longer than 0.37 ps. These medians follow whichever modes still carry the heat, so more scattering can raise them. Those figures are of the mean over directions. In the worst one, half of the heat is carried by modes that hold 1.2% of the heat capacity, and the carriers' velocities have a median component that way of 1.4 km/s, and their lifetimes a median of 0.43 ps. In the best, those are 3.0%, 3.2 km/s and 0.34 ps.", "By frequency, in steps of 200 cm⁻¹ from zero, the shares of the heat are 36, 13, 18, 24, 3 and 5%, with 1% above 1200. By branch, counted from the lowest at each wavevector, the first 6 carry 3, 9, 2, 8, 2 and 2%, and the other 66 together 74%.", "These are the 8 modes with the largest shares of the heat on this mesh of 343 wavevectors, each with its number of equivalent wavevectors, its frequency, speed and lifetime, and their joint share: branch 4 at q = (1/7, 0, 0), ×6, 52 cm⁻¹, 5.8 km/s, 1.8 ps, 5.0%; branch 2 at q = (0, 0, 1/7), ×2, 26 cm⁻¹, 3.5 km/s, 7.8 ps, 2.4%; branch 50 at q = (1/7, 2/7, 1/7), ×12, 720 cm⁻¹, 5.6 km/s, 0.39 ps, 1.0%; branch 50 at q = (3/7, 1/7, 1/7), ×12, 719 cm⁻¹, 5.6 km/s, 0.38 ps, 1.0%; branch 50 at q = (1/7, 1/7, 1/7), ×12, 720 cm⁻¹, 5.4 km/s, 0.40 ps, 0.9%; branch 50 at q = (2/7, 1/7, 1/7), ×12, 719 cm⁻¹, 5.5 km/s, 0.39 ps, 0.9%; branch 19 at q = (1/7, 2/7, 2/7), ×12, 202 cm⁻¹, 8.0 km/s, 0.14 ps, 0.9%; branch 47 at q = (2/7, 2/7, 3/7), ×12, 637 cm⁻¹, 4.9 km/s, 0.46 ps, 0.9%. The modes nearest Γ also stand for the longer waves that the mesh misses, so their shares, and those of the lowest frequencies, depend on the mesh. The four-phonon rates are sampled at random, so the lifetime and share of a mode that is scattered mostly that way can be far off.", "It would be 35% higher without four-phonon scattering, 1% higher with one isotope of each element, and 1% lower by relaxation times, which treat every collision as resisting the flow. Tunnelling between modes gives 58% of it, or 0.80 W/(m K), which is left out of the shares of the heat above. In grains of 100 nm, whose walls scatter every phonon, it is 1.36 W/(m K), or 99% as much. Of the heat in those grains, tunnelling aside, half is carried below 412 cm⁻¹ and nine tenths below 784, and the lowest three branches carry 13%. With the bulk crystal's tunnelling, the conductivity within such a grain is 0.84 W/(m K) along a, 0.84 along b and 2.40 along c. Tunnelling isn't calculated again for the mean values without four-phonon scattering, with one isotope of each element and in grains, but is held at 0.80 W/(m K).", "By the fitted force constants, the lowest optical mode at Γ is 25 cm⁻¹, with 92% of its kinetic energy on O (68% on O1 and 13% on O3); and the lowest mode of the waves that double the cell, at M, is 51 cm⁻¹, with 82% of its kinetic energy on O (80% on O1). Under 40 cm⁻¹ the fit can be off by tens of cm⁻¹, and can hide a weak instability.", "At 600 K its phonons are strongly damped. Heat then also shifts their frequencies, which is left out, and can change the value by a third or more. The widths and the four-phonon share may be too high, and the conductivity too low, since the crystal has stiff bonds, with phonons up to 1267 cm⁻¹, and where such bonds swing, as in a molecular ion, this method can overstate four-phonon scattering.", "A separate calculation of its harmonic spectrum, by frozen waves, found no imaginary mode at its own wavevectors."]}, "run_times": {"this_property": ["Drawing of randomly displaced supercells: 3 s on 4 vCPUs (AMD EPYC).", "r²SCAN single point, 48 runs: from 8 s (120 atoms, 2 k-points) to 30 s (120 atoms, 2×2×2 k-mesh) on 16 vCPUs (AMD EPYC), summing to 11 min.", "r²SCAN single point, 14 runs: from 11 s (72 atoms, 2 k-points) to 25 s (72 atoms, 4 k-points) on 4 vCPUs (AMD EPYC), summing to 4.6 min.", "r²SCAN DFPT permittivity and Born charges with their ground state (24 atoms, 48 k-points, further k-points of its own for the field's response): 15 s on 16 vCPUs (AMD EPYC).", "phono3py and FourPhonon, phonon Boltzmann transport with three-phonon scattering and randomly sampled four-phonon processes, after a fit of force constants to given forces (24 atoms, 343 three-phonon q-points): 5.3 min on 16 vCPUs (AMD EPYC).", "Together these used 4.7 vCPU-hours."]}}